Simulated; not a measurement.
{"formula": "VPd12Ag3", "space_group": "P4/mmm", "property": "relaxed structure and formation energy", "method": {"name": "r²SCAN", "program": "dft", "known_error": "On magnetic metals in our tests, it missed measured formation enthalpies by 0.08 eV per atom and volumes by 2% on average. Its competing phases and elements may have used any of our builds. Put on one zero, their energies agreed within 0.13 meV per atom in nine of ten, but about one magnetic run in fifty ended in another state."}, "notes": ["A learned potential took the relaxation's first steps, and DFT finished it. No distortion of lower symmetry was looked for, except any that an order of spins or orbitals brings, so the crystal may be unstable against one.", "The hull is built from a list of measured and predicted phases of these elements, in the same method. Most of those were relaxed by a learned potential and then loosely by DFT, which in a few left the potential's cell as it was.", "In our tests the cohesive energies of 22 transition metals missed by 0.4 eV per atom on average, and a compound carries its elements' errors in proportion.", "The states at the Fermi level are averaged over about 0.1 eV.", "A label such as Pd1 counts that element's sites, in the structure's order.", "The formation energy is relative to bcc V, fcc Pd (ferromagnetic in r²SCAN, unlike the real metal; the moments lower that metal by about 10 meV per Pd atom) and fcc Ag.", "Our list of phases has no other structure of this formula, so none was compared.", "r²SCAN can give a metal moments that are too large, or that the real one lacks, and can choose the wrong order."], "structure": {"cell": {"a": 3.93, "c": 15.757}, "sites": [["V", "1a", 0, 0, 0], ["Pd", "1c", 0.5, 0.5, 0], ["Pd", "1d", 0.5, 0.5, 0.5], ["Pd", "2h", 0.5, 0.5, 0.246], ["Pd", "4i", 0, 0.5, 0.1178], ["Pd", "4i", 0, 0.5, 0.3737], ["Ag", "1b", 0, 0, 0.5], ["Ag", "2g", 0, 0, 0.2471]], "relaxed_in": "r²SCAN", "before_relaxation": {"source": "a calculated one from the Alexandria database", "space_group": "P4/mmm", "cell": {"a": 3.968, "c": 15.866}, "sites": [["V", "1a", 0, 0, 0], ["Pd", "1c", 0.5, 0.5, 0], ["Pd", "1d", 0.5, 0.5, 0.5], ["Pd", "2h", 0.5, 0.5, 0.2451], ["Pd", "4i", 0, 0.5, 0.1159], ["Pd", "4i", 0, 0.5, 0.3731], ["Ag", "1b", 0, 0, 0.5], ["Ag", "2g", 0, 0, 0.2462]]}}, "values": {"formation_energy_eV_per_atom": -0.101, "energy_above_hull_meV_per_atom": 25, "cohesive_energy_eV_per_atom": 4.01, "band_gap_eV": 0.0, "states_at_fermi_level_per_eV_per_atom": 1.07, "unenhanced_sommerfeld_coefficient_mJ_per_K2_per_mol_of_atoms": 2.52, "density_g_per_cm3": 11.27, "volume_Å3_per_atom": 15.21, "magnetic_order": "antiferromagnetic", "kind_of_order_is_decided_in_this_method": true, "net_moment_μB_per_formula_unit": 0.0, "dimensions_of_bonding": 3, "is_polar": false, "nearest_neighbours_Å": {"Pd–Pd": 2.7, "V–Pd": 2.7, "Pd–Ag": 2.78}, "neighbours": {"V": "12 Pd (8 at 2.70 and 4 at 2.78 Å) [cuboctahedron]", "Pd1": "8 Pd at 2.70 Å and 4 V at 2.78 Å [cuboctahedron]", "Pd2, Pd3 and Pd5": "4 Ag at 2.78 to 2.80 Å and 8 Pd at 2.78 to 2.82 Å [cuboctahedron]", "Pd4": "2 V at 2.70 Å, 8 Pd (2 at 2.70, 4 at 2.78 and 2 at 2.82 Å) and 2 Ag at 2.83 Å [cuboctahedron]", "Ag1 and Ag2": "12 Pd at 2.78 to 2.83 Å [cuboctahedron]"}, "shortest_distances_of_other_pairs_Å": {"V–Ag": 3.89, "V–V": 3.93, "Ag–Ag": 3.93}, "lowest_mixture_of_other_formulas": [{"formula": "VPd8", "space_group": "I4/mmm", "share_of_atoms": 0.5, "formation_energy_eV_per_atom": -0.173, "structure_is_by_analogy": true}, {"formula": "PdAg", "space_group": "R-3m", "share_of_atoms": 0.375, "formation_energy_eV_per_atom": -0.076, "structure_is_from": "the Materials Project"}, {"formula": "VPd17", "space_group": "C2/m", "share_of_atoms": 0.125, "formation_energy_eV_per_atom": -0.088, "structure_is_from": "our own calculations"}], "energy_above_that_mixture_meV_per_atom": 25}, "run_times": {"relaxation_and_ground_state": ["The learned potential PET-OMat, first guess at the structure, which DFT may not use (16 atoms): 9 s on 4 vCPUs (Intel Xeon).", "r²SCAN single point, 3 runs (16 atoms): from 23 s (196 k-points, light settings) to 67 s (196 k-points, spin-polarised, light settings) on 4 vCPUs (Intel Xeon), summing to 2.0 min.", "r²SCAN single point, 9 runs (spin-polarised): from 19 s (32 atoms, 100 k-points, light settings) to 2.6 min (32 atoms, 128 k-points, light settings) on 16 vCPUs, summing to 8.2 min.", "r²SCAN relaxation (16 atoms, 196 k-points, spin-polarised, 5 steps): 36 s on 16 vCPUs (Intel Xeon).", "r²SCAN single point with band energies (32 atoms, 324 k-points, bands at 69 k-points, spin-polarised): 2.8 min on 16 vCPUs (Intel Xeon).", "Together these used 3.2 vCPU-hours."]}}